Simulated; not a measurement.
{"formula": "TaMn2FeC", "space_group": "P4/mmm", "property": "optical response and colour of a metal", "method": {"name": "r²SCAN", "program": "dft", "known_error": "In our tests on 21 metals, its reflectance near 633 nm missed the measured one by 4 percentage points in the median, but by 19 to 28 in copper, TiN and AuAl₂, and in an earlier test by 38 in VN."}, "notes": ["The spectrum is that of independent particles, without local fields or spin–orbit coupling. The free electrons' damping isn't calculated, but taken as 0.1 eV. The transitions between bands are smeared by 0.1 eV, and their lifetimes, which would smooth peaks and dips, are left out.", "A reflectance is a flat surface's at normal incidence, and the colour is that of its mirror reflection in daylight. They and ε are means over polarisations. The film is free-standing and has that mean ε, and the sunlight is AM1.5G. The sphere is far smaller than the wavelength, and a value for a range is a mean over photon energy.", "These are the figures of the magnetic order that is given, and can change much with that order. The plasma energy and colour can be far off if the moments are false.", "The lowest plasmon is taken as the first energy at which ε₁ rises through zero with an ε₂ under 2, or under 5 if that zero is sharp. The strongest peak of energy loss can lie far higher. Over 8 eV ε₁ often grazes zero, so the plasmon can be many eV wide, and another zero could have counted. Its energy hasn't been tested against measurement.", "The remaining notes are on the crystal's structure and ground state.", "r²SCAN puts the magnetic metals Cr, Fe and Co too low in energy beside many of their compounds, so one that has been made can seem unstable, most of all where that element is among its competing phases.", "r²SCAN can give a metal moments that are too large, or that the real one lacks, and can choose the wrong order."], "structure": {"cell": {"a": 3.819, "c": 3.842}, "sites": [["Ta", "1a", 0, 0, 0], ["Mn", "2e", 0, 0.5, 0.5], ["Fe", "1c", 0.5, 0.5, 0], ["C", "1d", 0.5, 0.5, 0.5]], "relaxed_in": "r²SCAN", "starting_structure": "a calculated one from the Alexandria database"}, "values": {"unscreened_plasma_energy_of_free_electrons_eV": 3.07, "least_unscreened_plasma_energy_over_polarisations_eV": 2.73, "polarisation_of_plasmon_and_onset": "along c", "lowest_plasmon_eV": 12.72, "interband_onset_eV": null, "reflectance_percent": {"450 nm": 54, "550 nm": 57, "633 nm": 54, "650 nm": 54}, "permittivity_at_633_nm": {"ε1": 18, "ε2": 27}, "interband_ε2": {"0.5 eV": 18, "0.75 eV": 17, "1 eV": 21, "1.25 eV": 19, "1.5 eV": 22, "2 eV": 27, "3 eV": 26, "5 eV": 11}, "colour_CIELAB": {"L*": 79, "a*": -2, "b*": 1, "C*": 2}, "sunlight_absorbed_by_an_opaque_piece_percent": 47, "daylight_through_a_10_nm_film_percent": 14, "width_of_hyperbolic_range_eV": 0.0, "absorption_of_a_small_sphere_in_water_um2_per_um3": {"400 to 700 nm": 7.6, "700 to 1350 nm": 2.8}, "mean_interband_ε2_from_800_to_2500_nm": 20}, "ground_state": {"method": "r²SCAN", "program": "dft", "energy_above_hull_meV_per_atom": 287, "magnetic_order": "ferrimagnetic"}, "notes_on_the_results": {"notes": ["The free electrons' plasma energy is 3.07 eV (2.7 across c and 3.7 along c). The plasmon is given for light polarised along c, where the crystal conducts best. That polarisation's ε₁ first rises through zero at 0.62 eV, but with an ε₂ of 19 that is too damped to count as a plasmon. The lowest zero that is sharp, or has little loss, is the plasmon at 12.72 eV.", "Up to 8 eV, the mean ε₂ of the transitions between bands has local peaks of 32 at 2.2 eV and 12 at 6.3 eV. For light polarised along c, the ε₂ of the transitions between bands is already over 1 at 0.3 eV, the lowest energy that is looked at, so no onset is given. A clear window, in which it stays under 1 just above the plasmon, is looked for only where the plasmon lies under 5 eV.", "At 633 nm, depending on the polarisation, it reflects 53% across c and 56% along c, a contrast of 3 points.", "The absorption of a small sphere of it in water has no strong, clear peak between 0.5 and 5 eV, but rises to 47 μm² per μm³ by 5 eV. The sphere's plasmon needs ε₁ near −3.5 and a small ε₂.", "From 3.14 eV to 3.75 eV, ε₁ is negative for one polarisation and positive for another, and that is the widest of several such stretches. But to count as hyperbolic it has to be larger in size than ε₂ in both, and no such range is 0.05 eV wide. Within that stretch it comes nearest at 3.26 eV, where ε is 1.7 + 25i across c and −1.6 + 23i along c."]}, "run_times": {"this_property": ["r²SCAN single point with independent-particle optics (5 atoms, 1,458 k-points, 72 bands, k·p interpolation between the k-points, spin-polarised): 2.7 min on 4 vCPUs (Intel Xeon)."]}}